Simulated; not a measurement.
{"formula": "KCe(SO4)2·H2O", "space_group": "P2_1/c", "property": "refractive index and optical absorption", "method": {"name": "r²SCAN+U by independent particles, moved to HSE06's gap, without excitons, local fields, phonons or spin–orbit coupling", "program": "dft", "known_error": "We have no test on magnets, and in our tests on 54 other crystals with direct gaps over 1.2 eV, it missed the refractive index measured below the gap by 3% on average."}, "notes": ["Spin–orbit coupling, which is left out, splits a partly filled f shell, and may change the gap and this spectrum markedly.", "The onsets share the error of HSE06's gap. We have no test on such magnets, and in our tests on 44 magnetic insulators of 3d metals HSE06 missed the measured gap by 0.7 eV on average.", "Coordinates of k are in the reciprocal axes of the conventional cell.", "The remaining notes are on the crystal's structure and ground state.", "In our tests on UO₂, CeO₂ and CeF₃, the gap in r²SCAN+U was about 1 to 3 eV too narrow (against the measured gaps in Chen and Kaltsoyannis, J. Phys. Chem. C 126, 11426, 2022; Lukens et al., Chemical Science, 2023; and Itoh et al., Journal of Luminescence, 2009).", "r²SCAN+U can choose the wrong magnetic order, or give one to a crystal that really has none."], "caution": "Some of these results are doubtful; see the notes after them.", "values": {"refractive_index_at_long_wavelengths": 1.56, "electronic_permittivity": 2.43, "refractive_index_at_589_nm": 1.57, "refractive_index_at_589_nm_by_polarisation": {"along b": 1.55, "at 47° from c": 1.57, "at 19° from a": 1.58}, "birefringence_at_long_wavelengths": 0.029, "birefringence_at_589_nm": 0.03, "abbe_number": 90, "onset_of_direct_absorption_at_1_per_μm_eV": 7.12, "onset_above_band_gap_eV": 2.33, "onset_of_direct_absorption_at_10_per_μm_eV": 8.11, "direct_absorption_at_589_nm_per_μm": 0, "efficiency_of_an_ideal_solar_cell_0.5_μm_thick_by_direct_absorption_percent": 0.0}, "measured": ["Measured: refractive index 1.557 (single crystal, at 488 nm, least principal value, 298 K).", "Measured: refractive index 1.61 (single crystal, at 488 nm, greatest principal value, 298 K).", "Measured: refractive index 1.606 (single crystal, at 591 nm, greatest principal value, 298 K).", "Measured: refractive index 1.553 (single crystal, at 591 nm, least principal value, 298 K).", "Measured: refractive index 1.592 (single crystal, at 488 nm, middle principal value, 298 K)."], "structure": {"cell": {"a": 10.151, "b": 8.525, "c": 10.329, "beta": 118.29}, "sites": [["K", "4e", 0.2153, 0.183, 0.1916], ["Ce", "4e", 0.2654, 0.6625, 0.0387], ["H", "4e", 0.2701, 0.5129, 0.4219], ["H", "4e", 0.3975, 0.0125, 0.0826], ["S", "4e", 0.0444, 0.6318, 0.1766], ["S", "4e", 0.4827, 0.689, 0.8939], ["O", "4e", 0.0447, 0.7458, 0.068], ["O", "4e", 0.064, 0.7117, 0.3108], ["O", "4e", 0.0998, 0.0483, 0.3869], ["O", "4e", 0.172, 0.5227, 0.2115], ["O", "4e", 0.3003, 0.5373, 0.5246], ["O", "4e", 0.3326, 0.6142, 0.83], ["O", "4e", 0.4049, 0.0833, 0.6103], ["O", "4e", 0.4724, 0.6709, 0.3037], ["O", "4e", 0.4765, 0.2354, 0.454]], "relaxed_in": "r²SCAN+U (U = 1 eV on Ce)", "starting_structure": "a measured one from the Crystallography Open Database"}, "ground_state": {"method": "r²SCAN+U", "program": "dft", "energy_above_hull_meV_per_atom": 3, "magnetic_order": "ferromagnetic", "kind_of_order_is_decided_in_this_method": false}, "notes_on_the_results": {"notes": ["Every transition is moved up by 2.78 eV, which makes the least direct gap 4.79 eV, as in HSE06. That is also its band gap.", "The transition across r²SCAN+U's least direct gap, at the zone-boundary point k = (0.5, 0, 0), is forbidden or nearly so: its Kane energy 2|p|²/m is under 0.01 eV. No transition at that point up to 3.0 eV higher has a mean Kane energy of 1 eV.", "Direct absorption that is under 1 per μm, but can still matter in a thick piece, begins at the least direct gap of 4.79 eV.", "The polarisations' onsets lie close together: their spread, from where one reaches 1 per μm to where all do, is 0.02 eV.", "Up to 12 eV, the mean ε₂, smoothed by 0.1 eV, has peaks of 0.33 at 7.4 eV, 0.49 at 8.3 eV and 1.9 at 10.7 eV.", "The shift exceeds the gap that it corrects, so the strength of the absorption near the edge is uncertain. Where that absorption is strong, the index is uncertain too, even at long wavelengths. In a magnet one shift for all transitions is crude, and those within an ion's own shell, which colour many such crystals, are missing. r²SCAN+U misplaces the f levels of Ce, so the transitions from or to them are unreliable.", "The remaining notes are on the crystal's structure and ground state.", "The magnetic order is undecided, since the lowest states are too close to rank with confidence."]}, "run_times": {"this_property": ["HSE06 single point with band energies (60 atoms, 8 k-points, bands at 4 k-points, spin-polarised): 26 min on 32 vCPUs (AMD EPYC).", "r²SCAN+U single point with independent-particle optics, 2 runs (60 atoms, 60 k-points, spin-polarised): 7.9 min (1 k-point for the optics, 131 empty bands) and 46 min (219 empty bands, k·p interpolation between the k-points) on 16 vCPUs (AMD EPYC).", "Together these used 28 vCPU-hours."]}}